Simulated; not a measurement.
{"property": "hyperfine couplings of a paramagnetic defect, as ESR and ENDOR would see them", "host": "4H-SiC", "formula": "SiC", "defect": "Si on a site of C next to vanadium (V, which isn't a vacancy) on a site of Si", "symbol": "Si_C–V_Si", "charge": 0, "spin_S": "1/2", "lies_on": "the quasi-cubic site of C and the quasi-cubic site of Si", "method": "Every coupling is calculated by DFT, and not measured, in the plane-wave PAW program VASP 6.6.1 (a patched build), with the tensors as in Szász, Hornos, Marsman and Gali (Phys. Rev. B 88, 075202). Each is under its method's name: the screened hybrid HSE06; DD-PBE0, an unscreened hybrid with a share of 1/ε∞ = 0.151 of exact exchange (with ε∞ from r²SCAN in our DFT code); the meta-GGA r²SCAN; or the GGA PBEsol. With less exact exchange a trapped carrier tends to spread further. The cell has 160 sites, on r²SCAN's lattice from our DFT code, with the Γ point alone, a cutoff of 400 eV and the PAW files C, Si_GW and V_pv. The starting structure and the spin came from an earlier search over sites, shapes and spins, in r²SCAN and HSE06 in our DFT code. HSE06 relaxed it at that spin, aiming at forces under 0.05 eV/Å. Each method was then made self-consistent at that one structure and spin, from HSE06's orbitals. To show the one k-point's error, which is probably smaller in the hybrids, PBEsol was also run on a 2×2×2 Monkhorst–Pack mesh. The contact term includes VASP's perturbative term for the core's polarisation at C and V, which VASP finds with a GGA's potential in every method. It leaves out the frozen core's polarisation at Si. The calculation is scalar-relativistic, with no spin–orbit coupling, and so has no g shift and no orbital term. It has no vibrations either. Nuclear spins, moments and abundances are from EasySpin's table, after Stone (IAEA INDC(NDS)-0658 and 0650). For V the quadrupole moment is from Stone's later table (INDC(NDS)-0833).", "lab_check": "For transition-metal guests' own nuclei, the method missed its check against 28 measured couplings: HSE06's median error in a coupling's size was 39%, with 8 within 30%. DD-PBE0's was 39%, r²SCAN's 51% and PBEsol's 48%. Even the 16 d³ and d⁵ ions of V to Fe, which have little orbital moment, were all too small in size in HSE06, by 30 to 57%. The 5 d⁷ and d⁸ ions of Co, Ni and Cu, whose orbital term is left out, were all too large, by 15 to 216%. For nuclei other than transition-metal guests' own, the method passed its check against 73 measured couplings of 45 centres: HSE06's median error in a coupling's size was 7%, with 65 within 30%. DD-PBE0's was 7%, r²SCAN's 10% and PBEsol's 19%. HSE06's median error in 16 measured quadrupole couplings' sizes was 8%, and 58 of 71 centres had the point group of their source's model. Signs weren't checked, and many of the measured values were read from abstracts or from others' tables. Another 8 measured centres have no finished calculation.", "known_error": "In tests in HSE06 on a few centres, the largest coupling of the atom with the most spin changed by up to 7% in a cell twice as large (5 centres, in SiC, AlN, Si₃N₄ and HfO₂), by up to 3% with a higher cutoff and finer grids (9 centres), and by under 1% when relaxed further (10). In the first two of those tests, weaker couplings changed by up to 11% and 6%. All of those were at the Γ point. For five more centres in smaller cells of InGaZnO₄, In₂O₃ and ZnO, three of them at a mean-value point, the higher cutoff and finer grids changed none by over 4%. In narrower gaps the spin reaches further, and the errors are larger: for Se⁺ in Si, in PBEsol, 512 sites on a mesh changed the nearest Si's coupling by about 20%, and a weaker one by over a factor of two. Each PAW file was tested on a few small radicals or free ions, against all-electron X2C in PySCF in the same functional, with the coupling's operator by our own code. Each isotope below has VASP's error in a for the worst test with s-like spin, and for the worst with pure p or d spin, whose a comes from polarisation alone, where there was such a test. Those errors are percentages of the all-electron HSE06 value, and a positive one lies on the side away from zero. With p or d spin, much of r²SCAN's and PBEsol's difference from HSE06 in a is this error in the core's treatment, so b and the atoms' spins compare the functionals more fairly. The field gradients weren't tested in that way. Quadrupole couplings of B, Zn, Ga, Ge and In may be somewhat off. Searching 61 defects again, with three times the random moves, found a lower state at 7 of their 183 stable charges (4%).", "definitions": "Couplings are for H = S·A·I, with the state's whole spin S, and include the sign of the isotope's magnetic moment. The isotropic part a is the contact term. The axial part b is half of the dipolar principal value of largest size, so an axial tensor has a + 2b along its axis and a − b across it. At g = 2, 28.0 MHz splits a line by 1 mT. Vzz is the electric field gradient's principal value of largest size, and η is |Vxx − Vyy|/|Vzz|. In the methods other than HSE06, b and Vzz are from the principal values whose axes lie nearest to HSE06's. An atom's spin is the net spin, in electrons, of all the space that is nearer to it than to any other atom, so a vacancy's is shared among its neighbours. The parts by angular momentum are those within its PAW sphere, which misses much of a diffuse orbital and can take in some of a neighbour's. Places are in Å from the defect's middle. They and the axes are in the Cartesian frame of the primitive cell below. A small v is a vacancy.", "notes": ["In r²SCAN the spin has clearly less symmetry than the point group given, so the values there are means over unlike nuclei or directions.", "Spin lies in the d shell of V. Except in high-spin d⁵ and octahedral d³, the missing orbital term can change its couplings by up to a factor of three, or even their sign."], "structure_in_HSE06": {"in_words": "One Si lies on a 4-fold site of C, with 3 Si at 2.18 to 2.19 Å and 1 V at 2.28 Å. One V lies 0.68 Å from a 4-fold site of Si, with 4 C at 1.90 to 2.40 Å and 2 Si at 2.28 to 2.61 Å. Those two atoms are 2.28 Å apart.", "atoms_as_element_x_y_z_spin": ["Si 0.02 -0.01 1.14 -0.01", "V -0.02 0.01 -1.14 0.96", "C -1.67 0.96 -1.14 -0.04", "C 0.03 -1.96 -1.16 0.01", "C 1.72 0.96 -1.16 0.01", "Si 0.04 1.96 2.10 0.01", "Si -1.68 -1.00 2.09 0.01", "Si 1.73 -0.99 2.09 0.00", "C 0.04 -0.02 -3.54 0.02", "Si -1.58 0.91 -3.04 0.00"]}, "spin_on_all_atoms_by_element": {"HSE06": {"C": 0.0, "Si": 0.04, "V": 0.96}, "DD-PBE0": {"C": 0.03, "Si": 0.06, "V": 0.9}, "r²SCAN": {"C": 0.03, "Si": 0.07, "V": 0.89}, "PBEsol": {"C": 0.09, "Si": 0.12, "V": 0.79}, "PBEsol on the mesh": {"C": 0.09, "Si": 0.12, "V": 0.79}}, "isotopes": {"⁵¹V": {"I": "7/2", "γ/2π_MHz/T": 11.213, "Q_barn": -0.052, "natural_abundance_percent": 99.75, "tests_on_radicals": {"with pure d spin": {"all_electron_a_in_HSE06_MHz": -278, "VASP's_error_percent": {"HSE06": 1, "PBEsol": 5}}}}, "²⁹Si": {"I": "1/2", "γ/2π_MHz/T": -8.465, "natural_abundance_percent": 4.6832, "tests_on_radicals": {"with s-like spin": {"all_electron_a_in_HSE06_MHz": -416, "VASP's_error_percent": {"HSE06": 1, "r²SCAN": -5, "PBEsol": 2}}, "with pure p spin": {"all_electron_a_in_HSE06_MHz": -145, "VASP's_error_percent": {"HSE06": 3, "r²SCAN": -15, "PBEsol": 8}}, "VASP's_error_in_b_in_HSE06_percent": -1}}, "¹³C": {"I": "1/2", "γ/2π_MHz/T": 10.708, "natural_abundance_percent": 1.07, "tests_on_radicals": {"with s-like spin": {"all_electron_a_in_HSE06_MHz": 288, "VASP's_error_percent": {"HSE06": 1, "r²SCAN": 9, "PBEsol": 5}}, "with pure p spin": {"all_electron_a_in_HSE06_MHz": 83.2, "VASP's_error_percent": {"HSE06": 5, "r²SCAN": 40, "PBEsol": 19}}, "VASP's_error_in_b_in_HSE06_percent": 3}}}, "about_the_shells": "No symmetry was imposed on the runs. The approximate point group has those of the crystal's operations that keep the nearby atoms within 0.07 Å (0.2 Å in a flexible network, if its bonds match), and the main spins and their couplings within 15%, in HSE06 or on a mesh if one was run. Spins and tensors are averaged over it, since the supercell and its k-point often have less symmetry than the defect. Where they split like nuclei by more than that, the group found is too low. A shell is the nuclei of one element that lie about as far from the defect's middle and whose principal values match within about 5% of the largest, by symmetry or by chance. Its values are their mean, and its place, neighbours and axis are those of one of them. Only the defect's own atoms, those with the most spin and the most strongly coupled are given, and none that lies nearly as close to the defect's image in the next cell. The values are for one frozen structure, whose spin can be gathered on fewer atoms than ESR finds. A real centre that hops or tunnels between like distortions shows their average, and one on another of the host's sites may differ. This centre's point group is instead that of a tighter relaxation in our DFT code. Its atoms' places here fit that group too, but its main spins or their tensors depart from it by over 15%, so their means are rougher than usual.", "approximate_point_group": "Cs", "shells": [{"nucleus": "⁵¹V", "count": 1, "role": "the defect's own and the one with the most spin in HSE06", "place_Å": "-0.02 0.01 -1.14", "neighbours": "4 C at 1.90 to 2.40 Å and 2 Si at 2.28 to 2.61 Å", "spin_on_each_atom": {"HSE06": 0.958, "DD-PBE0": 0.903, "r²SCAN": 0.894, "PBEsol": 0.788, "PBEsol on the mesh": 0.791}, "spin_in_its_sphere_in_HSE06": {"s": 0.009, "p": 0.002, "d": 0.921}, "isotropic_a_MHz": {"HSE06": -56.3, "DD-PBE0": -54.3, "PBEsol": -51.0, "PBEsol on the mesh": -51.2}, "core's_part_of_a_in_HSE06_MHz": -232, "axial_b_MHz": {"HSE06": -83.4, "DD-PBE0": -78.6, "r²SCAN": -70.2, "PBEsol": -66.4, "PBEsol on the mesh": -67.9}, "principal_values_in_HSE06_MHz": [-223, 29.1, 25.0], "axis_of_b_in_HSE06": "0.87 -0.50 0.02", "quadrupole_coupling_eQVzz/h_MHz": {"HSE06": 4.6, "DD-PBE0": 4.43, "r²SCAN": 4.05, "PBEsol": 3.87, "PBEsol on the mesh": 4.08}, "η_in_HSE06": 0.71}, {"nucleus": "²⁹Si", "count": 1, "role": "the defect's own", "place_Å": "0.02 -0.01 1.14", "from_the_nearest_atom_with_the_most_spin_Å": 2.28, "neighbours": "3 Si at 2.18 to 2.19 Å and 1 V at 2.28 Å", "spin_on_each_atom": {"HSE06": -0.014, "DD-PBE0": -0.007, "r²SCAN": -0.006, "PBEsol": 0.002, "PBEsol on the mesh": 0.002}, "spin_in_its_sphere_in_HSE06": {"s": -0.005, "p": -0.014, "d": 0.005}, "isotropic_a_MHz": {"HSE06": 48.5, "DD-PBE0": 40.5, "r²SCAN": 39.7, "PBEsol": 32.3, "PBEsol on the mesh": 32.5}, "axial_b_MHz": {"HSE06": 1.07, "DD-PBE0": 0.48, "r²SCAN": 0.4, "PBEsol": -0.09, "PBEsol on the mesh": 0.06}, "principal_values_in_HSE06_MHz": [50.6, 47.7, 47.1], "axis_of_b_in_HSE06": "0.10 -0.06 0.99"}, {"nucleus": "²⁹Si", "count": 2, "place_Å": "0.03 -1.88 -3.02", "from_the_nearest_atom_with_the_most_spin_Å": 2.67, "neighbours": "4 C at 1.86 to 1.94 Å", "spin_on_each_atom": {"HSE06": 0.012, "DD-PBE0": 0.015, "r²SCAN": 0.015, "PBEsol": 0.021, "PBEsol on the mesh": 0.02}, "spin_in_its_sphere_in_HSE06": {"s": 0.003, "p": -0.001, "d": 0.005}, "isotropic_a_MHz": {"HSE06": -22.8, "DD-PBE0": -24.3, "r²SCAN": -22.9, "PBEsol": -28.9, "PBEsol on the mesh": -25.5}, "axial_b_MHz": {"HSE06": -0.9, "DD-PBE0": -0.9, "r²SCAN": -1.08, "PBEsol": -0.78, "PBEsol on the mesh": -0.77}, "principal_values_in_HSE06_MHz": [-24.6, -22.4, -21.4], "axis_of_b_in_HSE06": "0.20 -0.26 0.94"}, {"nucleus": "¹³C", "count": 1, "place_Å": "-1.67 0.96 -1.14", "from_the_nearest_atom_with_the_most_spin_Å": 1.9, "neighbours": "3 Si at 1.86 to 1.90 Å and 1 V at 1.90 Å", "spin_on_each_atom": {"HSE06": -0.041, "DD-PBE0": -0.032, "r²SCAN": -0.037, "PBEsol": -0.018, "PBEsol on the mesh": -0.02}, "spin_in_its_sphere_in_HSE06": {"s": -0.003, "p": -0.03}, "isotropic_a_MHz": {"HSE06": -18.3, "DD-PBE0": -15.1, "r²SCAN": -19.0, "PBEsol": -11.6, "PBEsol on the mesh": -11.6}, "core's_part_of_a_in_HSE06_MHz": 5.91, "axial_b_MHz": {"HSE06": -2.03, "DD-PBE0": -1.61, "r²SCAN": -1.98, "PBEsol": -1.02, "PBEsol on the mesh": -1.14}, "principal_values_in_HSE06_MHz": [-22.4, -17.0, -15.6], "axis_of_b_in_HSE06": "0.61 -0.35 0.71"}, {"nucleus": "¹³C", "count": 2, "place_Å": "0.03 -1.96 -1.16", "from_the_nearest_atom_with_the_most_spin_Å": 1.97, "neighbours": "3 Si at 1.85 to 1.86 Å and 1 V at 1.97 Å", "spin_on_each_atom": {"HSE06": 0.007, "DD-PBE0": 0.013, "r²SCAN": 0.014, "PBEsol": 0.022, "PBEsol on the mesh": 0.022}, "spin_in_its_sphere_in_HSE06": {"s": -0.002, "p": -0.004}, "isotropic_a_MHz": {"HSE06": -13.9, "DD-PBE0": -12.1, "r²SCAN": -8.91, "PBEsol": -9.71, "PBEsol on the mesh": -9.74}, "core's_part_of_a_in_HSE06_MHz": 0.54, "axial_b_MHz": {"HSE06": 2.6, "DD-PBE0": 2.64, "r²SCAN": 2.68, "PBEsol": 2.79, "PBEsol on the mesh": 2.79}, "principal_values_in_HSE06_MHz": [-17.0, -15.9, -8.66], "axis_of_b_in_HSE06": "-0.04 0.01 1.00"}, {"nucleus": "²⁹Si", "count": 2, "place_Å": "0.04 1.96 2.10", "from_the_nearest_atom_with_the_most_spin_Å": 3.78, "neighbours": "3 C at 1.88 to 1.89 Å and 1 Si at 2.18 Å", "spin_on_each_atom": {"HSE06": 0.006, "DD-PBE0": 0.007, "r²SCAN": 0.009, "PBEsol": 0.009, "PBEsol on the mesh": 0.009}, "spin_in_its_sphere_in_HSE06": {"s": 0.002, "p": 0.004}, "isotropic_a_MHz": {"HSE06": -14.1, "DD-PBE0": -15.7, "r²SCAN": -18.9, "PBEsol": -18.4, "PBEsol on the mesh": -18.3}, "axial_b_MHz": {"HSE06": -1.28, "DD-PBE0": -1.32, "r²SCAN": -1.46, "PBEsol": -1.33, "PBEsol on the mesh": -1.42}, "principal_values_in_HSE06_MHz": [-16.6, -12.9, -12.7], "axis_of_b_in_HSE06": "-0.07 0.90 0.43"}, {"nucleus": "²⁹Si", "count": 2, "place_Å": "1.58 -2.70 -0.46", "from_the_nearest_atom_with_the_most_spin_Å": 3.22, "neighbours": "4 C at 1.85 to 1.89 Å", "spin_on_each_atom": {"HSE06": 0.004, "DD-PBE0": 0.005, "r²SCAN": 0.006, "PBEsol": 0.007, "PBEsol on the mesh": 0.007}, "spin_in_its_sphere_in_HSE06": {"s": 0.001, "p": 0.002}, "isotropic_a_MHz": {"HSE06": -10.3, "DD-PBE0": -11.3, "r²SCAN": -13.2, "PBEsol": -14.6, "PBEsol on the mesh": -13.2}, "axial_b_MHz": {"HSE06": -0.93, "DD-PBE0": -0.96, "r²SCAN": -1.03, "PBEsol": -1.0, "PBEsol on the mesh": -1.03}, "principal_values_in_HSE06_MHz": [-12.2, -9.69, -9.05], "axis_of_b_in_HSE06": "0.81 -0.58 0.01"}, {"nucleus": "¹³C", "count": 2, "place_Å": "1.59 -2.69 -3.64", "from_the_nearest_atom_with_the_most_spin_Å": 4.02, "neighbours": "4 Si at 1.86 to 1.89 Å", "spin_on_each_atom": {"HSE06": 0.007, "DD-PBE0": 0.008, "r²SCAN": 0.009, "PBEsol": 0.011, "PBEsol on the mesh": 0.011}, "spin_in_its_sphere_in_HSE06": {"s": 0.001, "p": 0.004}, "isotropic_a_MHz": {"HSE06": 7.81, "DD-PBE0": 9.24, "r²SCAN": 11.1, "PBEsol": 14.0, "PBEsol on the mesh": 12.0}, "core's_part_of_a_in_HSE06_MHz": -0.61, "axial_b_MHz": {"HSE06": 0.91, "DD-PBE0": 0.97, "r²SCAN": 1.0, "PBEsol": 1.06, "PBEsol on the mesh": 1.12}, "principal_values_in_HSE06_MHz": [9.63, 6.98, 6.81], "axis_of_b_in_HSE06": "0.70 -0.47 -0.53"}], "agreement_between_methods": {"about": "Each is against HSE06. The overlap is 1 − Σ|s − s′|/Σ(|s| + |s′|) over all atoms, and is 1 where their spins are the same. The counts and the mean are over the shells above that have a principal value of 5 MHz or more in HSE06, and the mean is of the changes' sizes, in the principal value whose axis lies nearest to that of HSE06's largest.", "DD-PBE0": {"overlap_of_the_atoms'_spins": 0.95, "shells_with_the_same_sign_of_a": "8 of 8", "same_strongest_shell": true, "mean_change_in_the_largest_principal_value_percent": 11}, "r²SCAN": {"overlap_of_the_atoms'_spins": 0.94, "shells_with_the_same_sign_of_a": "8 of 8", "same_strongest_shell": true, "mean_change_in_the_largest_principal_value_percent": 23}, "PBEsol": {"overlap_of_the_atoms'_spins": 0.85, "shells_with_the_same_sign_of_a": "8 of 8", "same_strongest_shell": true, "mean_change_in_the_largest_principal_value_percent": 34}}, "host_crystal": {"space_group": "P6_3mc", "primitive_cell_Å": ["3.0779 0.0000 0.0000", "-1.5390 2.6655 0.0000", "0.0000 0.0000 10.0772"], "supercell_matrix": [[0, 4, 0], [2, -1, -1], [-5, -2, 0]], "nearest_image_Å": 12.3}, "run_times": ["a rough start in PBEsol or PBEsol+U, an HSE06 relaxation, and the couplings in HSE06 and then in the three other methods, and in PBEsol on a mesh, in VASP (160 atoms): 9,689 s on 16 vCPUs (AMD EPYC)."]}